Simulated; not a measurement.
{"formula": "Cd4SeS3", "space_group": "R3m", "property": "point defect", "of": {"defect": "In on Cd's site", "site": ["Cd", "3a", 0, 0, 0]}, "method": {"name": "HSE06 supercell at one k-point, with the atoms held where r²SCAN+rVV10 left them after a search in PBEsol, and corrected for its size", "program": "VASP 6.6.1, with our DFT code for the band gap and the permittivities, and pydefect 0.10.1 for the correction", "known_error": "Twenty donors' levels were 0.13 eV from measured ones on average, but the eight deeper than 0.1 eV were 0.3 off and the worst 1.2."}, "notes": ["Only the nearest neighbours are listed, so longer bonds may be left out.", "A shallow level's depth isn't the hybrid's own, since the model takes its mass and permittivity from the study in r²SCAN.", "The remaining notes are on the crystal's structure and ground state.", "The gap in r²SCAN+rVV10 is typically 20 to 30% too narrow, by our tests."], "caution": "The crystal's structure or ground state is in some doubt; see the notes after the results.", "values": {"host_band_gap_eV": 1.71, "stable_charges": [1, 0], "transition_levels": [{"charges": "+1/0", "above_valence_band_eV": 1.69, "below_conduction_band_eV": 0.02, "kind": "shallow donor"}]}, "structure": {"cell": {"a": 4.179, "c": 40.993}, "sites": [["Cd", "3a", 0, 0, 0], ["Cd", "3a", 0, 0, 0.2447], ["Cd", "3a", 0, 0, 0.4964], ["Cd", "3a", 0, 0, 0.7481], ["Se", "3a", 0, 0, 0.3091], ["S", "3a", 0, 0, 0.0617], ["S", "3a", 0, 0, 0.5582], ["S", "3a", 0, 0, 0.8099]], "relaxed_in": "r²SCAN+rVV10", "starting_structure": "a calculated one from the Alexandria database"}, "ground_state": {"method": "r²SCAN+rVV10", "program": "our DFT code", "energy_above_hull_meV_per_atom": 7, "magnetic_order": "none"}, "notes_on_the_results": {"notes": ["Charges from +1 to −1 were calculated, in a supercell of 56 atoms whose images lie 11.1 Å apart. There, at one mean-value k-point, away from Γ, VASP relaxed eleven defect structures with PBEsol, and then, with r²SCAN+rVV10, the best at each charge that the defect held. A relaxation stops, often at its first step in the second functional, once it is predicted to gain under 4 meV more in the first or 8 meV in the second, and that gain is counted. One that runs out of steps may have up to 50 meV left. The size correction (after Kumagai and Oba) uses a static permittivity of 9.2. Of three sites it is on the one that is lowest at a charge of +1, by 0.15 and 0.17 eV in PBEsol. Its other charges were started only there, and on another site its levels may differ. Of the four sites that Cd has, only three were calculated.", "VASP then ran HSE06 on two of the defect's structures and on the perfect cell, with the atoms held. Those are the states that were stable in r²SCAN or might become so, and the hybrid hasn't tested any other charge. The valence-band top is the perfect cell's highest level, moved by r²SCAN's step from its k-point to the true top, and the gap of 1.7 eV is HSE06's by our DFT code.", "As the Fermi level rises through the gap, the defect's charge goes from +1 to 0. (+1/0) is shallow: no deeper state of its electron was found, and a hydrogen-like model with a calculated band mass of 0.15 free-electron masses binds it by roughly 0.024 eV. No negative state was found to be stable in the gap.", "Counting from the valence-band top, the study from r²SCAN+rVV10's energies, in the same gap, has (+1/0) shallow, about 0.024 eV from the conduction-band bottom by a hydrogen-like model.", "At a charge of +1, it has 1 S at 2.48 Å and 3 Se at 2.55 Å, where Cd had 1 S at 2.53 Å and 3 Se at 2.61 Å.", "At a charge of −1 the extra electrons spread widely from each of the search's usual starting structures that settled in PBEsol, whose conduction band lies too low. So four distorted starting structures were relaxed again at a k-point where that band lies 0.64 eV higher. The lowest structure that kept those electrons localised was relaxed in r²SCAN+rVV10 at the usual k-point, and kept them there too.", "The remaining notes are on the crystal's structure and ground state.", "Another structure of this formula, one from Alexandria in space group Pmn2_1, lies 5 meV per atom below the crystal."]}, "run_times": {"this_property": ["Our DFT code, r²SCAN single point, 2 runs (8 atoms): 6 s (64 k-points) and 13 s (196 k-points) on 4 vCPUs (AMD EPYC).", "Our DFT code, r²SCAN single point with band energies, 3 runs (8 atoms): from 8 s (64 k-points, bands at 7 k-points) to 15 s (64 k-points, bands at 41 k-points) on 4 vCPUs (AMD EPYC), summing to 33 s.", "Our DFT code, HSE06 single point (8 atoms, 100 k-points): 40 s on 16 vCPUs (AMD EPYC).", "Our DFT code, r²SCAN DFPT Γ-point phonons, permittivity and Born charges with their ground state (8 atoms, 128 k-points, 432-point k-mesh for the density and further k-points of its own for the field's response): 83 s on 16 vCPUs (AMD EPYC).", "pydefect, finite-size charge corrections, 15 runs: 1 to 3 s each on 4 vCPUs, summing to 30 s.", "Its runs, timed or not, include those on the perfect crystal, and the semilocal search for the defect's structures."]}}